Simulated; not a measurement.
{"formula": "Ag3(SO4)F", "space_group": "P-43m", "property": "relaxed structure and formation energy", "method": {"name": "r²SCAN", "program": "dft", "known_error": "On oxides and halides in our tests, it missed measured formation enthalpies by 0.07 eV per atom and volumes by 1% on average. Its competing phases and elements may have used any of our builds. Put on one zero, their energies agreed within 0.13 meV per atom in nine of ten, but about one magnetic run in fifty ended in another state."}, "notes": ["A learned potential took the relaxation's first steps, and DFT finished it. No distortion of lower symmetry was looked for, except any that an order of spins or orbitals brings, so the crystal may be unstable against one.", "The hull is built from a list of measured and predicted phases of these elements, in the same method. Most of those were relaxed by a learned potential and then loosely by DFT, which in a few left the potential's cell as it was.", "In our tests the cohesive energies of 22 transition metals missed by 0.4 eV per atom on average, and a compound carries its elements' errors in proportion.", "The formation energy is relative to fcc Ag, orthorhombic S₈, O₂ molecules and F₂ molecules.", "Our list of phases has no other structure of this formula, so none was compared.", "r²SCAN puts Cu's and Ag's filled d levels too high, so such a compound's gap is typically 0.8 to 1.5 eV too narrow, and can close."], "structure": {"cell": {"a": 4.995}, "sites": [["Ag", "3c", 0, 0.5, 0.5], ["S", "1a", 0, 0, 0], ["O", "4e", 0.1717, 0.1717, 0.1717], ["F", "1b", 0.5, 0.5, 0.5]], "relaxed_in": "r²SCAN", "before_relaxation": {"source": "a calculated one, made by putting other elements into a structure from the Materials Project or the Crystallography Open Database and relaxing it with the learned potential PET-OMat", "space_group": "P-43m", "cell": {"a": 5.079}, "sites": [["Ag", "3c", 0, 0.5, 0.5], ["S", "1a", 0, 0, 0], ["O", "4e", 0.1705, 0.1705, 0.1705], ["F", "1b", 0.5, 0.5, 0.5]]}}, "values": {"formation_energy_eV_per_atom": -1.018, "energy_above_hull_meV_per_atom": 7, "cohesive_energy_eV_per_atom": 3.66, "band_gap_eV": 1.22, "gap_is_direct": false, "least_direct_gap_eV": 2.27, "density_g_per_cm3": 5.85, "volume_Å3_per_atom": 13.85, "magnetic_order": "none", "dimensions_of_bonding": 3, "is_polar": false, "nearest_neighbours_Å": {"S–O": 1.49, "Ag–O": 2.47, "Ag–F": 2.5}, "neighbours": {"Ag": "4 O at 2.47 Å and 2 F at 2.50 Å", "S": "4 O at 1.49 Å", "O": "1 S at 1.49 Å and 3 Ag at 2.47 Å", "F": "6 Ag at 2.50 Å"}, "shortest_distances_of_other_pairs_Å": {"Ag–Ag": 3.53}, "lowest_mixture_of_other_formulas": [{"formula": "Ag2SO4", "space_group": "Fddd", "share_of_atoms": 0.778, "formation_energy_eV_per_atom": -0.986, "structure_is_from": "the Materials Project"}, {"formula": "AgF", "space_group": "P6_3/mmc", "share_of_atoms": 0.222, "formation_energy_eV_per_atom": -1.159, "structure_is_from": "our own calculations"}], "energy_above_that_mixture_meV_per_atom": 7}, "notes_on_the_results": {"notes": ["Through its 4 O and 2 F, Ag shares edges with 8 Ag, and corners with 2 Ag (Ag–F–Ag 180°) and 4 S. Through its 4 O, S shares corners with 12 Ag.", "The AgF in the mixture lies 20 meV per atom below a measured form, which is in space group Fm-3m (COD 9008598).", "No moments survive from a start with parallel spins.", "The band gap is indirect, from M to Γ. The least direct gap lies at Γ."]}, "run_times": {"relaxation_and_ground_state": ["The learned potential PET-MAD, first guess at the structure, which DFT may not use (9 atoms): 11 s on 4 vCPUs (AMD EPYC).", "r²SCAN single point (9 atoms, 5×5×5 k-mesh, spin-polarised): 8 s on 4 vCPUs (AMD EPYC).", "r²SCAN relaxation, 2 runs (9 atoms): 8 s (500 k-points, 2 steps) and 9 s (5×5×5 k-mesh, 5 steps) on 4 vCPUs (AMD EPYC).", "r²SCAN single point with band energies, 2 runs (9 atoms, 5×5×5 k-mesh): 7 s (bands at 6 k-points) and 12 s (bands at 36 k-points) on 4 vCPUs (AMD EPYC).", "Together these used 3.7 vCPU-minutes."]}}